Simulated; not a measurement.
{"formula": "V2Ru5SiB2", "space_group": "P4/mbm", "property": "Mössbauer parameters", "of": {"nucleus": "99Ru"}, "method": {"name": "r²SCAN", "program": "dft", "known_error": "In our tests its isomer shifts missed 11 measured ones by 0.06 mm/s on average, of a range of 1.9."}, "notes": ["The parameters are for atoms at rest. Velocities are for the γ ray of 89.4 keV. The coupling is eQVzz, for the excited level's tabulated quadrupole moment Q of +231 mb (Stone, IAEA, INDC(NDS)-0833, 2021). A site's number counts its element's sites in the structure's order.", "The hyperfine field rests on the calculated magnetic order, leaves out its orbital and dipolar parts, which can be as large, and isn't given as a value. In our tests on two oxides, with parallel spins, it was 0.9 and 2.9 times the measured one.", "The isomer shift is against Ru metal, from the density at the nucleus by a straight line that is fitted to the measured shifts of 11 sites. Four of those are complex ions, which we calculated in salts of our own choice. We haven't compared this nucleus's calculated couplings with measured ones.", "The gradients are those of the magnetic state, whose order, uneven filling of the orbitals or slight distortion can give a site a gradient or an asymmetry that the structure's symmetry forbids.", "The remaining notes are on the crystal's structure and ground state.", "r²SCAN can give a metal moments that are too large, or that the real one lacks, and can choose the wrong order."], "caution": "The crystal's structure or ground state is in some doubt; see the notes after the results.", "values": {"sites": {"Ru1": {"isomer_shift_mm_per_s": -0.06, "quadrupole_coupling_mm_per_s": -0.26, "Vzz_1e21_V_per_m2": -3.34, "asymmetry": 0.39, "Vzz_axis": "at right angles to c", "contact_hyperfine_field_T": null}, "Ru2": {"isomer_shift_mm_per_s": -0.2, "quadrupole_coupling_mm_per_s": -0.22, "Vzz_1e21_V_per_m2": -2.87, "asymmetry": 0.61, "Vzz_axis": "at right angles to c", "contact_hyperfine_field_T": null}}, "mean_isomer_shift_mm_per_s": -0.18}, "structure": {"cell": {"a": 9.068, "c": 2.882}, "sites": [["V", "4g", 0.1764, 0.6764, 0], ["Ru", "2c", 0, 0.5, 0.5], ["Ru", "8j", 0.0707, 0.2093, 0.5], ["Si", "2a", 0, 0, 0], ["B", "4g", 0.3743, 0.8743, 0]], "relaxed_in": "r²SCAN", "starting_structure": "a calculated one from the Alexandria database"}, "ground_state": {"method": "r²SCAN", "program": "dft", "energy_above_hull_meV_per_atom": 0, "magnetic_order": "ferromagnetic", "kind_of_order_is_decided_in_this_method": false}, "notes_on_the_results": {"notes": ["At Ru1 the calculation gives a contact hyperfine field of −3.1 T, counted as positive along the crystal's net spin moment.", "At Ru2 the calculation gives a contact hyperfine field of −1.6 T, counted as positive along the crystal's net spin moment.", "By Löwdin's projections, Ru1's d orbitals hold 7.24 electrons, and dxy + dx²−y² − (dxz + dyz)/2 − dz² is +0.16, with z along the axis of Vzz; Ru2's d orbitals hold 7.35 electrons, and dxy + dx²−y² − (dxz + dyz)/2 − dz² is +0.05, with z along the axis of Vzz. These counts move charge from anions to cations, so they compare only between sites with like neighbours, and to about 0.03 electron. A positive imbalance makes Vzz more positive, but uneven p orbitals, which aren't counted, often outweigh it.", "The remaining notes are on the crystal's structure and ground state.", "The magnetic order is undecided, since the lowest states are too close to rank with confidence."]}, "run_times": {"this_property": ["r²SCAN single point with electric field gradients, 2 runs (20 atoms, spin-polarised): 60 s (352 k-points) and 1.8 min (750 k-points) on 16 vCPUs (AMD EPYC).", "r²SCAN single point (20 atoms, 352 k-points, spin-polarised): 60 s on 16 vCPUs (AMD EPYC).", "Together these used 61 vCPU-minutes."]}}